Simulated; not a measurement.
{"formula": "La4InGa3", "space_group": "R-3m", "property": "plasma frequency and Fermi velocity", "method": {"name": "r²SCAN", "program": "The DFT code and BoltzTraP2 26.3.1", "known_error": "In our tests on 28 metals, its plasma frequencies missed the measured ones by 13% in the median and were mostly too high, most of all in the magnets Fe and FeSn, at 1.7 and 2.6 times the measured."}, "notes": ["BoltzTraP2 interpolated the bands from 663 irreducible k-points. The sums over the Fermi surface are at 300 K, without spin–orbit coupling. The plasma frequency is Drude's, unscreened. All electrons are taken to have one mean free path λ, which isn't calculated. Correlations that make electrons heavier are left out."], "structure": {"cell": {"a": 5.401, "c": 26.459}, "sites": [["La", "6c", 0, 0, 0.1299], ["La", "6c", 0, 0, 0.3798], ["In", "3a", 0, 0, 0], ["Ga", "3b", 0, 0, 0.5], ["Ga", "6c", 0, 0, 0.2535]], "relaxed_in": "r²SCAN", "starting_structure": "a calculated one from the Alexandria database"}, "values": {"plasma_frequency_eV": 3.39, "rms_fermi_velocity_1e5_m_per_s": 5.23, "resistivity_times_mean_free_path_1e-16_ohm_m2": 26.4, "lowest_plasma_frequency_eV": 3.28, "highest_plasma_frequency_eV": 3.45, "resistivity_times_mean_free_path_along_best_axis_1e-16_ohm_m2": 25.4, "resistivity_times_mean_free_path_along_worst_axis_1e-16_ohm_m2": 28.7}, "ground_state": {"method": "r²SCAN", "program": "dft", "energy_above_hull_meV_per_atom": 64, "magnetic_order": "none"}, "notes_on_the_results": {"notes": ["The plasma frequency is 3.45 eV in the ab plane and 3.28 along c, with a root mean square of 3.39. On their own k-mesh, these sums have 0.45 states per eV and atom at the Fermi level.", "The resistivity times λ is 25.4 × 10⁻¹⁶ Ω m² in the ab plane and 28.7 along c, with a harmonic mean of 26.4."]}, "run_times": {"this_property": ["r²SCAN single point with band energies (8 atoms, 242 k-points, bands at 48 k-points): 23 s on 4 vCPUs (AMD EPYC).", "r²SCAN single point with band energies, 6 runs (8 atoms, 242 k-points): from 9 s (bands at 98 k-points) to 25 s (bands at 663 k-points) on 16 vCPUs (AMD EPYC), summing to 1.9 min.", "BoltzTraP2, band interpolation and Boltzmann transport, 4 runs (8 atoms, 6 bands): from 6 s (48 irreducible k-points) to 9 s (290 irreducible k-points) on 4 vCPUs (AMD EPYC), summing to 28 s.", "Together these used 33 vCPU-minutes."]}}